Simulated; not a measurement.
{"series": "Exchange of Et in BEt3 with a co-reactant, in the gas", "what_changes": "the co-reactant", "about": "These values are gathered from the members' own records, and the series may have further members that aren't given here. A pair of members is compared in the methods that have both. The methods disagree on it if two put it in opposite orders, each by more than any stated margin, and it's otherwise too close to tell if one is within that margin. Signs are counted likewise. A percentage is null where the mean size is within the margin. Agreement between methods doesn't show that they're right.", "quantities": [{"quantity": "the reaction's enthalpy at 298 K, in kJ/mol", "methods_and_checks": ["Single points, in Gaussian bases, on PBE0-D3(BJ) structures, with shared vibrational and spin–orbit terms. CCSD(T) is in a triple-zeta basis, with MP2's correction to quadruple zeta. A member may never have been made. The check that follows covers only the members that are marked as within it. On 30 measured exchange enthalpies (nearly all the mean, per ligand, of replacing all of a centre's halides, methyls or hydrides with HF or water), ωB97M-V is off by a mean of 5 kJ/mol (11%), and passes the marks that were set beforehand."], "members": [{"member": "HF, which leaves F on the centre and gives H–Et", "note": "It's within the check.", "ωB97M-V": -147.2, "PBE0-D3(BJ)": -141.8, "r²SCAN-D4": -151.9, "ωB97M(2)": -147.7, "CCSD(T)": -145.6}, {"member": "NH3, which leaves NH2 on the centre and gives H–Et", "ωB97M-V": -125.8, "PBE0-D3(BJ)": -125.5, "r²SCAN-D4": -127.7, "ωB97M(2)": -128.8, "CCSD(T)": -127.9}, {"member": "H2O, which leaves OH on the centre and gives H–Et", "note": "It's within the check.", "ωB97M-V": -133.3, "PBE0-D3(BJ)": -130.4, "r²SCAN-D4": -137.0, "ωB97M(2)": -136.1, "CCSD(T)": -134.9}, {"member": "H2S, which leaves SH on the centre and gives H–Et", "ωB97M-V": -80.3, "PBE0-D3(BJ)": -86.8, "r²SCAN-D4": -88.1, "ωB97M(2)": -85.2, "CCSD(T)": -85.1}], "agreement": {"margin": 4.0, "all methods": {"on_each_member's_sign": {"agree": 4, "disagree": 0}, "on_each_pair's_order": {"agree": 6, "disagree": 0}}, "PBE0-D3(BJ) against ωB97M-V": {"on_each_member's_sign": {"agree": 4, "disagree": 0}, "on_each_pair's_order": {"agree": 6, "disagree": 0}, "mean_difference": 0.525, "mean_absolute_difference_as_percent_of_the_mean_size": 3.1, "mean_absolute_difference_in_changes_between_members_as_percent_of_their_mean_size": 18.4}, "r²SCAN-D4 against ωB97M-V": {"on_each_member's_sign": {"agree": 4, "disagree": 0}, "on_each_pair's_order": {"agree": 6, "disagree": 0}, "mean_difference": -4.53, "mean_absolute_difference_as_percent_of_the_mean_size": 3.7, "mean_absolute_difference_in_changes_between_members_as_percent_of_their_mean_size": 9.0}, "ωB97M(2) against ωB97M-V": {"on_each_member's_sign": {"agree": 4, "disagree": 0}, "on_each_pair's_order": {"agree": 6, "disagree": 0}, "mean_difference": -2.8, "mean_absolute_difference_as_percent_of_the_mean_size": 2.3, "mean_absolute_difference_in_changes_between_members_as_percent_of_their_mean_size": 6.4}, "CCSD(T) against ωB97M-V": {"on_each_member's_sign": {"agree": 4, "disagree": 0}, "on_each_pair's_order": {"agree": 6, "disagree": 0}, "mean_difference": -1.73, "mean_absolute_difference_as_percent_of_the_mean_size": 2.1, "mean_absolute_difference_in_changes_between_members_as_percent_of_their_mean_size": 9.5}}}, {"quantity": "the saddle point's enthalpy over the separate reactants at 298 K, in kJ/mol", "methods_and_checks": ["Single points, in Gaussian bases, on PBE0-D3(BJ) structures, with shared vibrational and spin–orbit terms. CCSD(T) is in a triple-zeta basis, with MP2's correction to quadruple zeta. A member may never have been made. The check that follows covers only the members that are marked as within it. A check on 9 measured activation energies (of β-hydride elimination from alkyls of B, Al and Ga, and of the decay of SiH4, Si2H6 and GeH4) missed its marks, as only 5 gave a saddle in PBE0. With ωB97M-V added for such saddles, 9 of the same cases give one, and ωB97M-V is off by a mean of 10 kJ/mol (6.3%), and most on Si2H6, whose saddle lies under its products. Its changes between like molecules are 83% off, and too few are clear for a verdict. Any complex of the two reactants isn't calculated here. Where a Lewis acid meets a base such as NH3 or H2O, the barrier from their complex can be higher by 100 kJ/mol or more."], "members": [{"member": "HF, which leaves F on the centre and gives H–Et", "ωB97M-V": 73.1, "PBE0-D3(BJ)": 66.7, "r²SCAN-D4": 56.8, "ωB97M(2)": 77.2, "CCSD(T)": 80.6}, {"member": "NH3, which leaves NH2 on the centre and gives H–Et", "ωB97M-V": 91.3, "PBE0-D3(BJ)": 75.8, "r²SCAN-D4": 78.2, "ωB97M(2)": 92.4, "CCSD(T)": 91.7}, {"member": "H2O, which leaves OH on the centre and gives H–Et", "ωB97M-V": 86.9, "PBE0-D3(BJ)": 75.5, "r²SCAN-D4": 71.8, "ωB97M(2)": 88.4, "CCSD(T)": 88.5}, {"member": "H2S, which leaves SH on the centre and gives H–Et", "ωB97M-V": 85.8, "PBE0-D3(BJ)": 61.5, "r²SCAN-D4": 62.9, "ωB97M(2)": 83.7, "CCSD(T)": 81.1}], "agreement": {"margin": 4.0, "all methods": {"on_each_member's_sign": {"agree": 4, "disagree": 0}, "on_each_pair's_order": {"agree": 3, "disagree": 1, "too_close_to_tell": 2}}, "PBE0-D3(BJ) against ωB97M-V": {"on_each_member's_sign": {"agree": 4, "disagree": 0}, "on_each_pair's_order": {"agree": 3, "disagree": 1, "too_close_to_tell": 2}, "mean_difference": -14.4, "mean_absolute_difference_as_percent_of_the_mean_size": 17.1, "mean_absolute_difference_in_changes_between_members_as_percent_of_their_mean_size": 103.8}, "r²SCAN-D4 against ωB97M-V": {"on_each_member's_sign": {"agree": 4, "disagree": 0}, "on_each_pair's_order": {"agree": 5, "disagree": 0, "too_close_to_tell": 1}, "mean_difference": -16.9, "mean_absolute_difference_as_percent_of_the_mean_size": 20.0, "mean_absolute_difference_in_changes_between_members_as_percent_of_their_mean_size": 54.9}, "ωB97M(2) against ωB97M-V": {"on_each_member's_sign": {"agree": 4, "disagree": 0}, "on_each_pair's_order": {"agree": 4, "disagree": 0, "too_close_to_tell": 2}, "mean_difference": 1.15, "mean_absolute_difference_as_percent_of_the_mean_size": 2.6, "mean_absolute_difference_in_changes_between_members_as_percent_of_their_mean_size": 34.1}, "CCSD(T) against ωB97M-V": {"on_each_member's_sign": {"agree": 4, "disagree": 0}, "on_each_pair's_order": {"agree": 3, "disagree": 0, "too_close_to_tell": 3}, "mean_difference": 1.2, "mean_absolute_difference_as_percent_of_the_mean_size": 4.2, "mean_absolute_difference_in_changes_between_members_as_percent_of_their_mean_size": 67.9}}}]}